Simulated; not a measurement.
{"material": "amorphous Al₀.₆Si₀.₄O₁.₂₄N₀.₃₁ on 4H-SiC", "family": "amorphous insulators on GaN and silicon carbide", "design": {"channel": "4H-SiC", "host": "Al", "guest": "Si", "share": 0.4, "nitrogen": 0.2}, "what": "one periodic stack of amorphous Al₀.₆Si₀.₄O₁.₂₄N₀.₃₁ and 4H-SiC(0001), with two interfaces", "formula": "Al27C120H24N15O66Si138", "method": "Quenched from the melt with the learned potential PET-MAD, and partly relaxed in r²SCAN with the channel's inner planes held. The barriers use this stack's line-up, HSE06 edges for the channel, and dielectric-dependent PBE0 edges for the vibrating glass. The channel is two mirrored halves, whose backs are capped with hydrogen and face each other across a gap.", "check_against_measurements": {"summary": "Barriers for holes were compared with 18 photoemission values from three groups, mostly of simple oxides on GaN. A change of insulator within one group's values was 0.63 eV off, against 1.03 eV for predicting no change, but among the metal oxides alone it was hardly better than predicting no change. Barriers for electrons failed the same check (1.6 eV off, no better than no change), and oxynitrides, the interface's own dipole and the other properties are unchecked.", "properties": {"barrier for holes": {"bar": "missed, with an error in a change of 0.63 eV, where 0.5 was allowed and predicting no change gives 1.03", "least_change_taken_as_resolved": "0.65 eV"}}, "failed": {"barrier for electrons": "an error in a change of 1.63 eV, against a bar of 0.50 and 1.60 for predicting no change"}}, "known_limit": "Against 12 measured cases on GaN and SiC, ten of this method's conduction edges were within about 0.8 eV, as often high as low. MgO's was about 3 eV too low, and that of an oxide of Al and Ti 1.5 eV too high. So a change in the barrier for electrons between insulators was no better than predicting none.", "caveats": ["By our own rule, a cell is partly crystallised if its cations' strongest Bragg peak is over half a perfect crystal's. Glassy ones have 0.15 to 0.4 of it, and some lie between.", "The hybrid's gaps of these glasses can miss those of real films by about 2 eV either way. Silica's is 9.9 eV against a measured 8.9 (Afanas'ev and Stesmans, 2000), and MgO's barriers on GaN are 2.3 eV for holes and 0.1 for electrons, against a measured 1.2 and 2.8 (Supardan and colleagues, 2019)."], "against_photoemission": "This very pair wasn't compared. In the check's Al₂O₃ on 4H-SiC, the insulator's conduction edge over the channel's valence edge is 0.82 eV below one group's measured value, and the barrier for holes is 0.71 eV above one group's measured value. Nitrogen moves the valence edge, and this design may miss by another amount.", "quench_ps": 13.8, "partly_crystallised": false, "strongest_bragg_peak_of_the_cations": 0.197, "barriers_ev": {"electrons": 1.782, "holes": 1.753}, "r2scan_gap_at_one_k_point_ev": 1.963, "largest_force_left_ev_angstrom": 0.164, "structure_from_learned_potential": {"lattice_angstrom": [[9.228, 5.328, 0.0], [-9.228, 5.328, 0.0], [0.0, 0.0, 46.583]], "sites_fractional": [["Si", 0.0035, 0.5042, 0.5862], ["Si", 0.1693, 0.8391, 0.5888], ["Si", 0.9937, 0.9945, 0.5876], ["Si", 0.1764, 0.3462, 0.5915], ["Si", 0.3377, 0.6764, 0.5875], ["Si", 0.3348, 0.1693, 0.587], ["Si", 0.5053, 0.5083, 0.5882], ["Si", 0.6712, 0.8429, 0.5866], ["Si", 0.5037, 0.007, 0.5876], ["Si", 0.6683, 0.3386, 0.5884], ["Si", 0.8392, 0.6673, 0.5857], ["Si", 0.8454, 0.1775, 0.591], ["C", 0.1699, 0.6735, 0.5747], ["C", 0.337, 0.0044, 0.5742], ["C", 0.1664, 0.1695, 0.5772], ["C", 0.3392, 0.5073, 0.5754], ["C", 0.5049, 0.8416, 0.5742], ["C", 0.5014, 0.3382, 0.575], ["C", 0.6711, 0.6737, 0.5748], ["C", 0.8358, 0.0074, 0.5747], ["C", 0.673, 0.173, 0.5764], ["C", 0.8337, 0.4985, 0.5734], ["C", 0.0036, 0.8352, 0.5734], ["C", 0.0082, 0.338, 0.5749], ["Si", 0.1671, 0.668, 0.5342], ["Si", 0.3337, 0.0004, 0.5339], ["Si", 0.1662, 0.1675, 0.535], ["Si", 0.3336, 0.5006, 0.5345], ["Si", 0.5009, 0.8349, 0.5338], ["Si", 0.5001, 0.334, 0.5341], ["Si", 0.667, 0.668, 0.534], ["Si", 0.8338, 0.0018, 0.5341], ["Si", 0.6685, 0.1681, 0.5348], ["Si", 0.833, 0.4988, 0.5335], ["Si", 0.001, 0.8336, 0.5337], ["Si", 0.0015, 0.3333, 0.5346], ["C", 0.1667, 0.5, 0.5208], ["C", 0.3333, 0.8333, 0.5208], ["C", 0.1667, 1.0, 0.5208], ["C", 0.3333, 0.3333, 0.5208], ["C", 0.5, 0.6667, 0.5208], ["C", 0.5, 0.1667, 0.5208], ["C", 0.6667, 0.5, 0.5208], ["C", 0.8333, 0.8333, 0.5208], ["C", 0.6667, 1.0, 0.5208], ["C", 0.8333, 0.3333, 0.5208], ["C", 0.0, 0.6667, 0.5208], ["C", 0.0, 0.1667, 0.5208], ["Si", 0.1667, 0.5, 0.4802], ["Si", 0.3333, 0.8333, 0.4802], ["Si", 0.1667, 1.0, 0.4802], ["Si", 0.3333, 0.3333, 0.4802], ["Si", 0.5, 0.6667, 0.4802], ["Si", 0.5, 0.1667, 0.4802], ["Si", 0.6667, 0.5, 0.4802], ["Si", 0.8333, 0.8333, 0.4802], ["Si", 0.6667, 1.0, 0.4802], ["Si", 0.8333, 0.3333, 0.4802], ["Si", 0.0, 0.6667, 0.4802], ["Si", 0.0, 0.1667, 0.4802], ["C", 0.1667, 0.6667, 0.4666], ["C", 0.3333, 0.0, 0.4666], ["C", 0.1667, 0.1667, 0.4666], ["C", 0.3333, 0.5, 0.4666], ["C", 0.5, 0.8333, 0.4666], ["C", 0.5, 0.3333, 0.4666], ["C", 0.6667, 0.6667, 0.4666], ["C", 0.8333, 0.0, 0.4666], ["C", 0.6667, 0.1667, 0.4666], ["C", 0.8333, 0.5, 0.4666], ["C", 0.0, 0.8333, 0.4666], ["C", 0.0, 0.3333, 0.4666], ["Si", 0.1667, 0.6667, 0.4261], ["Si", 0.3333, 0.0, 0.4261], ["Si", 0.1667, 0.1667, 0.4261], ["Si", 0.3333, 0.5, 0.4261], ["Si", 0.5, 0.8333, 0.4261], ["Si", 0.5, 0.3333, 0.4261], ["Si", 0.6667, 0.6667, 0.4261], ["Si", 0.8333, 0.0, 0.4261], ["Si", 0.6667, 0.1667, 0.4261], ["Si", 0.8333, 0.5, 0.4261], ["Si", 0.0, 0.8333, 0.4261], ["Si", 0.0, 0.3333, 0.4261], ["C", 1.0, 0.5, 0.4127], ["C", 0.1667, 0.8333, 0.4127], ["C", 0.0, 0.0, 0.4127], ["C", 0.1667, 0.3333, 0.4127], ["C", 0.3333, 0.6667, 0.4127], ["C", 0.3333, 0.1667, 0.4127], ["C", 0.5, 0.5, 0.4127], ["C", 0.6667, 0.8333, 0.4127], ["C", 0.5, 1.0, 0.4127], ["C", 0.6667, 0.3333, 0.4127], ["C", 0.8333, 0.6667, 0.4127], ["C", 0.8333, 0.1667, 0.4127], ["Si", 1.0, 0.5, 0.3721], ["Si", 0.1667, 0.8333, 0.3721], ["Si", 0.0, 0.0, 0.3721], ["Si", 0.1667, 0.3333, 0.3721], ["Si", 0.3333, 0.6667, 0.3721], ["Si", 0.3333, 0.1667, 0.3721], ["Si", 0.5, 0.5, 0.3721], ["Si", 0.6667, 0.8333, 0.3721], ["Si", 0.5, 1.0, 0.3721], ["Si", 0.6667, 0.3333, 0.3721], ["Si", 0.8333, 0.6667, 0.3721], ["Si", 0.8333, 0.1667, 0.3721], ["C", 0.1667, 0.6667, 0.3585], ["C", 0.3333, 0.0, 0.3585], ["C", 0.1667, 0.1667, 0.3585], ["C", 0.3333, 0.5, 0.3585], ["C", 0.5, 0.8333, 0.3585], ["C", 0.5, 0.3333, 0.3585], ["C", 0.6667, 0.6667, 0.3585], ["C", 0.8333, 0.0, 0.3585], ["C", 0.6667, 0.1667, 0.3585], ["C", 0.8333, 0.5, 0.3585], ["C", 0.0, 0.8333, 0.3585], ["C", 0.0, 0.3333, 0.3585], ["H", 0.1667, 0.6667, 0.3356], ["H", 0.3333, 0.0, 0.3356], ["H", 0.1667, 0.1667, 0.3356], ["H", 0.3333, 0.5, 0.3356], ["H", 0.5, 0.8333, 0.3356], ["H", 0.5, 0.3333, 0.3356], ["H", 0.6667, 0.6667, 0.3356], ["H", 0.8333, 0.0, 0.3356], ["H", 0.6667, 0.1667, 0.3356], ["H", 0.8333, 0.5, 0.3356], ["H", 0.0, 0.8333, 0.3356], ["H", 0.0, 0.3333, 0.3356], ["Si", 0.9995, 0.5048, 0.9978], ["Si", 0.165, 0.834, 0.998], ["Si", 0.999, 0.9997, 0.0012], ["Si", 0.1675, 0.3356, 0.0004], ["Si", 0.3363, 0.6694, 0.9999], ["Si", 0.3311, 0.1674, 0.9997], ["Si", 0.498, 0.5001, 0.0023], ["Si", 0.6629, 0.8316, 0.0001], ["Si", 0.5075, 0.0107, 0.9978], ["Si", 0.6684, 0.3374, 0.0018], ["Si", 0.834, 0.6679, 0.0006], ["Si", 0.8329, 0.1711, 0.9999], ["C", 0.1682, 0.6694, 0.0117], ["C", 0.3344, 0.0009, 0.0114], ["C", 0.1648, 0.1674, 0.014], ["C", 0.3327, 0.5021, 0.0145], ["C", 0.5004, 0.8393, 0.0126], ["C", 0.4982, 0.3337, 0.0136], ["C", 0.6653, 0.666, 0.0142], ["C", 0.8317, 0.001, 0.0125], ["C", 0.6682, 0.1702, 0.0147], ["C", 0.8351, 0.5031, 0.0138], ["C", 0.0017, 0.8346, 0.0141], ["C", 0.0012, 0.3374, 0.0121], ["Si", 0.1668, 0.6674, 0.0533], ["Si", 0.3335, 0.9998, 0.0532], ["Si", 0.1662, 0.1665, 0.0543], ["Si", 0.3331, 0.5005, 0.0546], ["Si", 0.5, 0.835, 0.0536], ["Si", 0.4995, 0.3333, 0.0544], ["Si", 0.6664, 0.6664, 0.0545], ["Si", 0.8328, 0.0002, 0.0538], ["Si", 0.6667, 0.1667, 0.0544], ["Si", 0.8341, 0.5006, 0.0541], ["Si", 0.0008, 0.8335, 0.0542], ["Si", 0.0001, 0.3343, 0.0535], ["C", 0.1667, 0.5, 0.0674], ["C", 0.3333, 0.8333, 0.0674], ["C", 0.1667, 1.0, 0.0674], ["C", 0.3333, 0.3333, 0.0674], ["C", 0.5, 0.6667, 0.0674], ["C", 0.5, 0.1667, 0.0674], ["C", 0.6667, 0.5, 0.0674], ["C", 0.8333, 0.8333, 0.0674], ["C", 0.6667, 1.0, 0.0674], ["C", 0.8333, 0.3333, 0.0674], ["C", 0.0, 0.6667, 0.0674], ["C", 0.0, 0.1667, 0.0674], ["Si", 0.1667, 0.5, 0.1081], ["Si", 0.3333, 0.8333, 0.1081], ["Si", 0.1667, 1.0, 0.1081], ["Si", 0.3333, 0.3333, 0.1081], ["Si", 0.5, 0.6667, 0.1081], ["Si", 0.5, 0.1667, 0.1081], ["Si", 0.6667, 0.5, 0.1081], ["Si", 0.8333, 0.8333, 0.1081], ["Si", 0.6667, 1.0, 0.1081], ["Si", 0.8333, 0.3333, 0.1081], ["Si", 0.0, 0.6667, 0.1081], ["Si", 0.0, 0.1667, 0.1081], ["C", 0.1667, 0.6667, 0.1216], ["C", 0.3333, 0.0, 0.1216], ["C", 0.1667, 0.1667, 0.1216], ["C", 0.3333, 0.5, 0.1216], ["C", 0.5, 0.8333, 0.1216], ["C", 0.5, 0.3333, 0.1216], ["C", 0.6667, 0.6667, 0.1216], ["C", 0.8333, 0.0, 0.1216], ["C", 0.6667, 0.1667, 0.1216], ["C", 0.8333, 0.5, 0.1216], ["C", 0.0, 0.8333, 0.1216], ["C", 0.0, 0.3333, 0.1216], ["Si", 0.1667, 0.6667, 0.1622], ["Si", 0.3333, 0.0, 0.1622], ["Si", 0.1667, 0.1667, 0.1622], ["Si", 0.3333, 0.5, 0.1622], ["Si", 0.5, 0.8333, 0.1622], ["Si", 0.5, 0.3333, 0.1622], ["Si", 0.6667, 0.6667, 0.1622], ["Si", 0.8333, 0.0, 0.1622], ["Si", 0.6667, 0.1667, 0.1622], ["Si", 0.8333, 0.5, 0.1622], ["Si", 0.0, 0.8333, 0.1622], ["Si", 0.0, 0.3333, 0.1622], ["C", 1.0, 0.5, 0.1756], ["C", 0.1667, 0.8333, 0.1756], ["C", 0.0, 0.0, 0.1756], ["C", 0.1667, 0.3333, 0.1756], ["C", 0.3333, 0.6667, 0.1756], ["C", 0.3333, 0.1667, 0.1756], ["C", 0.5, 0.5, 0.1756], ["C", 0.6667, 0.8333, 0.1756], ["C", 0.5, 1.0, 0.1756], ["C", 0.6667, 0.3333, 0.1756], ["C", 0.8333, 0.6667, 0.1756], ["C", 0.8333, 0.1667, 0.1756], ["Si", 1.0, 0.5, 0.2162], ["Si", 0.1667, 0.8333, 0.2162], ["Si", 0.0, 0.0, 0.2162], ["Si", 0.1667, 0.3333, 0.2162], ["Si", 0.3333, 0.6667, 0.2162], ["Si", 0.3333, 0.1667, 0.2162], ["Si", 0.5, 0.5, 0.2162], ["Si", 0.6667, 0.8333, 0.2162], ["Si", 0.5, 1.0, 0.2162], ["Si", 0.6667, 0.3333, 0.2162], ["Si", 0.8333, 0.6667, 0.2162], ["Si", 0.8333, 0.1667, 0.2162], ["C", 0.1667, 0.6667, 0.2297], ["C", 0.3333, 0.0, 0.2297], ["C", 0.1667, 0.1667, 0.2297], ["C", 0.3333, 0.5, 0.2297], ["C", 0.5, 0.8333, 0.2297], ["C", 0.5, 0.3333, 0.2297], ["C", 0.6667, 0.6667, 0.2297], ["C", 0.8333, 0.0, 0.2297], ["C", 0.6667, 0.1667, 0.2297], ["C", 0.8333, 0.5, 0.2297], ["C", 0.0, 0.8333, 0.2297], ["C", 0.0, 0.3333, 0.2297], ["H", 0.1667, 0.6667, 0.2527], ["H", 0.3333, 0.0, 0.2527], ["H", 0.1667, 0.1667, 0.2527], ["H", 0.3333, 0.5, 0.2527], ["H", 0.5, 0.8333, 0.2527], ["H", 0.5, 0.3333, 0.2527], ["H", 0.6667, 0.6667, 0.2527], ["H", 0.8333, 0.0, 0.2527], ["H", 0.6667, 0.1667, 0.2527], ["H", 0.8333, 0.5, 0.2527], ["H", 0.0, 0.8333, 0.2527], ["H", 0.0, 0.3333, 0.2527], ["O", 0.4682, 0.1717, 0.7776], ["Si", 0.4187, 0.2612, 0.6978], ["O", 0.4093, 0.6927, 0.8672], ["O", 0.8286, 0.82, 0.9144], ["Al", 0.1534, 0.0042, 0.6376], ["Al", 0.2795, 0.3158, 0.8822], ["Si", 0.9384, 0.4512, 0.7538], ["O", 0.172, 0.4032, 0.8791], ["Al", 0.9871, 0.2751, 0.8798], ["O", 0.7751, 0.376, 0.7719], ["N", 0.1902, 0.3823, 0.629], ["Al", 0.7808, 0.1039, 0.6609], ["O", 0.115, 0.9907, 0.9129], ["Si", 0.7994, 0.455, 0.8074], ["O", 0.8347, 0.6415, 0.6195], ["O", 0.7313, 0.2626, 0.9192], ["Si", 0.8212, 0.8705, 0.6435], ["Al", 0.4958, 0.1688, 0.6396], ["Al", 0.7123, 0.8244, 0.7435], ["Si", 0.9754, 0.5259, 0.8488], ["O", 0.0308, 0.9514, 0.7175], ["N", 0.6549, 0.8054, 0.9636], ["O", 0.6694, 0.3307, 0.9669], ["N", 0.3155, 0.1729, 0.963], ["N", 0.5954, 0.951, 0.6741], ["O", 0.5781, 0.8639, 0.729], ["O", 0.6632, 0.6963, 0.7128], ["O", 0.3603, 0.6653, 0.965], ["Si", 0.166, 0.0356, 0.7419], ["Al", 0.861, 0.4156, 0.6856], ["O", 0.2187, 0.4443, 0.8113], ["O", 0.6875, 0.6481, 0.8732], ["O", 0.3583, 0.7056, 0.6215], ["O", 0.5595, 0.4413, 0.7649], ["N", 0.4454, 0.4083, 0.6787], ["N", 0.877, 0.5865, 0.9074], ["O", 0.6492, 0.7207, 0.7728], ["Al", 0.5971, 0.3025, 0.7533], ["N", 0.8386, 0.568, 0.8411], ["O", 0.7549, 0.5011, 0.6757], ["N", 0.2174, 0.9284, 0.7585], ["O", 0.2987, 0.1619, 0.7216], ["Si", 0.05, 0.0214, 0.8841], ["O", 0.5581, 0.548, 0.8175], ["Al", 0.4945, 0.8276, 0.644], ["O", 0.5556, 0.9798, 0.7832], ["Si", 0.05, 0.3627, 0.8005], ["Al", 0.3939, 0.974, 0.7817], ["Al", 0.5832, 0.0964, 0.6959], ["N", 0.9725, 0.9588, 0.6236], ["O", 0.9932, 0.9829, 0.9651], ["N", 0.1443, 0.668, 0.8538], ["O", 0.3333, 0.1536, 0.6236], ["O", 0.8861, 0.4413, 0.7216], ["Si", 0.029, 0.0588, 0.6923], ["O", 0.8817, 0.8902, 0.8123], ["O", 0.3712, 0.0221, 0.8209], ["O", 0.076, 0.7998, 0.8096], ["Si", 0.7799, 0.4005, 0.896], ["Si", 0.6872, 0.2027, 0.9515], ["O", 0.7978, 0.6014, 0.7922], ["O", 0.9751, 0.1943, 0.8103], ["O", 0.4311, 0.4468, 0.862], ["O", 0.0045, 0.4964, 0.6208], ["Al", 0.234, 0.6139, 0.8811], ["O", 0.4453, 0.6668, 0.6682], ["O", 0.9621, 0.8479, 0.8681], ["Al", 0.3658, 0.433, 0.8239], ["Si", 0.8416, 0.7129, 0.8922], ["Al", 0.0383, 0.6279, 0.9329], ["Al", 0.9135, 0.7642, 0.8278], ["O", 0.1544, 0.8415, 0.962], ["O", 0.3483, 0.2641, 0.8171], ["O", 0.1894, 0.3397, 0.9652], ["O", 0.1806, 0.6413, 0.9142], ["O", 0.102, 0.1171, 0.7628], ["N", 0.9537, 0.4434, 0.8148], ["Si", 0.3241, 0.3278, 0.9508], ["Al", 0.9995, 0.1935, 0.7446], ["O", 0.8378, 0.6812, 0.9661], ["O", 0.0279, 0.6246, 0.7613], ["O", 0.9513, 0.1009, 0.8871], ["O", 0.1753, 0.8641, 0.6234], ["O", 0.5406, 0.049, 0.9626], ["Si", 0.0269, 0.3743, 0.6383], ["Al", 0.5148, 0.6309, 0.8811], ["O", 0.6773, 0.8646, 0.6239], ["O", 0.4736, 0.492, 0.9649], ["O", 0.6331, 0.3701, 0.8804], ["O", 0.2765, 0.7802, 0.7927], ["Al", 0.6941, 0.5424, 0.6427], ["N", 0.876, 0.2021, 0.6278], ["Si", 0.6356, 0.578, 0.7856], ["O", 0.0131, 0.4175, 0.6706], ["Al", 0.8267, 0.8253, 0.9506], ["O", 0.7428, 0.2275, 0.6787], ["O", 0.7312, 0.7176, 0.659], ["O", 0.4584, 0.1468, 0.6777], ["Al", 0.5661, 0.7816, 0.6955], ["O", 0.8194, 0.1825, 0.9648], ["O", 0.5049, 0.0155, 0.6241], ["Al", 0.1622, 0.0032, 0.9479], ["Si", 0.131, 0.7727, 0.7776], ["O", 0.5723, 0.3502, 0.7169], ["O", 0.9971, 0.5195, 0.9635], ["O", 0.6226, 0.3314, 0.8209], ["Al", 0.9265, 0.0356, 0.7916], ["O", 0.1902, 0.1433, 0.867], ["N", 0.024, 0.3592, 0.7629], ["O", 0.5161, 0.5132, 0.6242], ["O", 0.6079, 0.1387, 0.7325], ["Al", 0.2363, 0.8158, 0.8288], ["Al", 0.6278, 0.5239, 0.6992], ["Al", 0.3729, 0.4858, 0.6513], ["O", 0.8701, 0.9926, 0.6719], ["Al", 0.634, 0.4783, 0.8519], ["O", 0.4987, 0.6362, 0.9177], ["Al", 0.6508, 0.0216, 0.7529], ["Si", 0.4507, 0.1998, 0.8119], ["N", 0.9048, 0.3856, 0.8744], ["Si", 0.4998, 0.6658, 0.9505], ["O", 0.1541, 0.0804, 0.6702], ["O", 0.6402, 0.3351, 0.6247], ["O", 0.331, 0.334, 0.9174], ["O", 0.0315, 0.1948, 0.7073], ["N", 0.827, 0.0229, 0.7558]]}, "structure_after_r2scan": {"lattice_angstrom": [[9.228, 5.328, 0.0], [-9.228, 5.328, 0.0], [0.0, 0.0, 46.583]], "sites_fractional": [["Si", 0.0033, 0.4994, 0.5874], ["Si", 0.1693, 0.8355, 0.5887], ["Si", 0.9944, 0.9917, 0.5878], ["Si", 0.1736, 0.3389, 0.5912], ["Si", 0.3355, 0.6719, 0.5875], ["Si", 0.3346, 0.1647, 0.587], ["Si", 0.5021, 0.5009, 0.5879], ["Si", 0.6693, 0.8359, 0.5859], ["Si", 0.5044, 0.0048, 0.5875], ["Si", 0.6667, 0.3346, 0.5881], ["Si", 0.8366, 0.6688, 0.5861], ["Si", 0.8422, 0.1704, 0.5898], ["C", 0.1676, 0.6685, 0.5749], ["C", 0.3363, 0.0005, 0.5739], ["C", 0.1663, 0.1659, 0.5768], ["C", 0.3372, 0.5029, 0.5755], ["C", 0.5037, 0.8375, 0.5743], ["C", 0.5002, 0.3336, 0.5746], ["C", 0.6677, 0.6672, 0.5741], ["C", 0.8343, 0.0015, 0.5743], ["C", 0.6729, 0.1711, 0.5754], ["C", 0.8342, 0.4999, 0.5753], ["C", 0.0024, 0.8315, 0.5733], ["C", 0.0063, 0.3344, 0.5746], ["Si", 0.1666, 0.6671, 0.5343], ["Si", 0.3336, 0.9997, 0.5339], ["Si", 0.1661, 0.1666, 0.535], ["Si", 0.3334, 0.4999, 0.5346], ["Si", 0.5007, 0.8344, 0.5339], ["Si", 0.4997, 0.333, 0.534], ["Si", 0.6663, 0.6666, 0.5337], ["Si", 0.8336, 0.0008, 0.534], ["Si", 0.6683, 0.1678, 0.5345], ["Si", 0.8334, 0.4996, 0.5342], ["Si", 0.0006, 0.8328, 0.5337], ["Si", 0.0015, 0.333, 0.5345], ["C", 0.1667, 0.5, 0.5208], ["C", 0.3333, 0.8333, 0.5208], ["C", 0.1667, 1.0, 0.5208], ["C", 0.3333, 0.3333, 0.5208], ["C", 0.5, 0.6667, 0.5208], ["C", 0.5, 0.1667, 0.5208], ["C", 0.6667, 0.5, 0.5208], ["C", 0.8333, 0.8333, 0.5208], ["C", 0.6667, 1.0, 0.5208], ["C", 0.8333, 0.3333, 0.5208], ["C", 0.0, 0.6667, 0.5208], ["C", 0.0, 0.1667, 0.5208], ["Si", 0.1667, 0.5, 0.4802], ["Si", 0.3333, 0.8333, 0.4802], ["Si", 0.1667, 1.0, 0.4802], ["Si", 0.3333, 0.3333, 0.4802], ["Si", 0.5, 0.6667, 0.4802], ["Si", 0.5, 0.1667, 0.4802], ["Si", 0.6667, 0.5, 0.4802], ["Si", 0.8333, 0.8333, 0.4802], ["Si", 0.6667, 1.0, 0.4802], ["Si", 0.8333, 0.3333, 0.4802], ["Si", 0.0, 0.6667, 0.4802], ["Si", 0.0, 0.1667, 0.4802], ["C", 0.1667, 0.6667, 0.4666], ["C", 0.3333, 0.0, 0.4666], ["C", 0.1667, 0.1667, 0.4666], ["C", 0.3333, 0.5, 0.4666], ["C", 0.5, 0.8333, 0.4666], ["C", 0.5, 0.3333, 0.4666], ["C", 0.6667, 0.6667, 0.4666], ["C", 0.8333, 0.0, 0.4666], ["C", 0.6667, 0.1667, 0.4666], ["C", 0.8333, 0.5, 0.4666], ["C", 0.0, 0.8333, 0.4666], ["C", 0.0, 0.3333, 0.4666], ["Si", 0.1667, 0.6667, 0.4261], ["Si", 0.3333, 0.0, 0.4261], ["Si", 0.1667, 0.1667, 0.4261], ["Si", 0.3333, 0.5, 0.4261], ["Si", 0.5, 0.8333, 0.4261], ["Si", 0.5, 0.3333, 0.4261], ["Si", 0.6667, 0.6667, 0.4261], ["Si", 0.8333, 0.0, 0.4261], ["Si", 0.6667, 0.1667, 0.4261], ["Si", 0.8333, 0.5, 0.4261], ["Si", 0.0, 0.8333, 0.4261], ["Si", 0.0, 0.3333, 0.4261], ["C", 1.0, 0.5, 0.4127], ["C", 0.1667, 0.8333, 0.4127], ["C", 0.0, 0.0, 0.4127], ["C", 0.1667, 0.3333, 0.4127], ["C", 0.3333, 0.6667, 0.4127], ["C", 0.3333, 0.1667, 0.4127], ["C", 0.5, 0.5, 0.4127], ["C", 0.6667, 0.8333, 0.4127], ["C", 0.5, 1.0, 0.4127], ["C", 0.6667, 0.3333, 0.4127], ["C", 0.8333, 0.6667, 0.4127], ["C", 0.8333, 0.1667, 0.4127], ["Si", 1.0, 0.5, 0.3721], ["Si", 0.1667, 0.8333, 0.3721], ["Si", 0.0, 0.0, 0.3721], ["Si", 0.1667, 0.3333, 0.3721], ["Si", 0.3333, 0.6667, 0.3721], ["Si", 0.3333, 0.1667, 0.3721], ["Si", 0.5, 0.5, 0.3721], ["Si", 0.6667, 0.8333, 0.3721], ["Si", 0.5, 1.0, 0.3721], ["Si", 0.6667, 0.3333, 0.3721], ["Si", 0.8333, 0.6667, 0.3721], ["Si", 0.8333, 0.1667, 0.3721], ["C", 0.1667, 0.6667, 0.3585], ["C", 0.3333, 0.0, 0.3585], ["C", 0.1667, 0.1667, 0.3585], ["C", 0.3333, 0.5, 0.3585], ["C", 0.5, 0.8333, 0.3585], ["C", 0.5, 0.3333, 0.3585], ["C", 0.6667, 0.6667, 0.3585], ["C", 0.8333, 0.0, 0.3585], ["C", 0.6667, 0.1667, 0.3585], ["C", 0.8333, 0.5, 0.3585], ["C", 0.0, 0.8333, 0.3585], ["C", 0.0, 0.3333, 0.3585], ["H", 0.1667, 0.6667, 0.3356], ["H", 0.3333, 0.0, 0.3356], ["H", 0.1667, 0.1667, 0.3356], ["H", 0.3333, 0.5, 0.3356], ["H", 0.5, 0.8333, 0.3356], ["H", 0.5, 0.3333, 0.3356], ["H", 0.6667, 0.6667, 0.3356], ["H", 0.8333, 0.0, 0.3356], ["H", 0.6667, 0.1667, 0.3356], ["H", 0.8333, 0.5, 0.3356], ["H", 0.0, 0.8333, 0.3356], ["H", 0.0, 0.3333, 0.3356], ["Si", 0.9964, 0.5008, 0.9979], ["Si", 0.1652, 0.8338, 0.9993], ["Si", 0.9953, 0.9957, 0.0015], ["Si", 0.1649, 0.3324, 0.0006], ["Si", 0.3338, 0.6661, 0.9998], ["Si", 0.329, 0.1644, 0.0], ["Si", 0.4961, 0.4973, 0.0021], ["Si", 0.6603, 0.828, 1.0], ["Si", 0.5023, 0.0046, 0.9995], ["Si", 0.6661, 0.3335, 0.0018], ["Si", 0.8331, 0.665, 0.0009], ["Si", 0.8299, 0.1669, 0.0003], ["C", 0.1658, 0.666, 0.0118], ["C", 0.3334, 0.0, 0.0129], ["C", 0.1621, 0.1643, 0.0141], ["C", 0.3309, 0.4993, 0.0145], ["C", 0.4978, 0.835, 0.0131], ["C", 0.497, 0.3317, 0.0135], ["C", 0.6636, 0.6633, 0.0142], ["C", 0.8289, 0.998, 0.0128], ["C", 0.6659, 0.167, 0.015], ["C", 0.8326, 0.4994, 0.0139], ["C", 0.9994, 0.8321, 0.0147], ["C", 0.9987, 0.334, 0.0122], ["Si", 0.1664, 0.6665, 0.0532], ["Si", 0.3334, 0.9999, 0.0536], ["Si", 0.1655, 0.1658, 0.0542], ["Si", 0.3328, 0.5, 0.0544], ["Si", 0.4996, 0.834, 0.0537], ["Si", 0.4993, 0.3329, 0.0542], ["Si", 0.666, 0.6657, 0.0543], ["Si", 0.8322, 0.9995, 0.0538], ["Si", 0.6665, 0.1664, 0.0546], ["Si", 0.8336, 0.5, 0.054], ["Si", 0.0003, 0.8331, 0.0543], ["Si", 0.9997, 0.3337, 0.0534], ["C", 0.1667, 0.5, 0.0674], ["C", 0.3333, 0.8333, 0.0674], ["C", 0.1667, 1.0, 0.0674], ["C", 0.3333, 0.3333, 0.0674], ["C", 0.5, 0.6667, 0.0674], ["C", 0.5, 0.1667, 0.0674], ["C", 0.6667, 0.5, 0.0674], ["C", 0.8333, 0.8333, 0.0674], ["C", 0.6667, 1.0, 0.0674], ["C", 0.8333, 0.3333, 0.0674], ["C", 0.0, 0.6667, 0.0674], ["C", 0.0, 0.1667, 0.0674], ["Si", 0.1667, 0.5, 0.1081], ["Si", 0.3333, 0.8333, 0.1081], ["Si", 0.1667, 1.0, 0.1081], ["Si", 0.3333, 0.3333, 0.1081], ["Si", 0.5, 0.6667, 0.1081], ["Si", 0.5, 0.1667, 0.1081], ["Si", 0.6667, 0.5, 0.1081], ["Si", 0.8333, 0.8333, 0.1081], ["Si", 0.6667, 1.0, 0.1081], ["Si", 0.8333, 0.3333, 0.1081], ["Si", 0.0, 0.6667, 0.1081], ["Si", 0.0, 0.1667, 0.1081], ["C", 0.1667, 0.6667, 0.1216], ["C", 0.3333, 0.0, 0.1216], ["C", 0.1667, 0.1667, 0.1216], ["C", 0.3333, 0.5, 0.1216], ["C", 0.5, 0.8333, 0.1216], ["C", 0.5, 0.3333, 0.1216], ["C", 0.6667, 0.6667, 0.1216], ["C", 0.8333, 0.0, 0.1216], ["C", 0.6667, 0.1667, 0.1216], ["C", 0.8333, 0.5, 0.1216], ["C", 0.0, 0.8333, 0.1216], ["C", 0.0, 0.3333, 0.1216], ["Si", 0.1667, 0.6667, 0.1622], ["Si", 0.3333, 0.0, 0.1622], ["Si", 0.1667, 0.1667, 0.1622], ["Si", 0.3333, 0.5, 0.1622], ["Si", 0.5, 0.8333, 0.1622], ["Si", 0.5, 0.3333, 0.1622], ["Si", 0.6667, 0.6667, 0.1622], ["Si", 0.8333, 0.0, 0.1622], ["Si", 0.6667, 0.1667, 0.1622], ["Si", 0.8333, 0.5, 0.1622], ["Si", 0.0, 0.8333, 0.1622], ["Si", 0.0, 0.3333, 0.1622], ["C", 1.0, 0.5, 0.1756], ["C", 0.1667, 0.8333, 0.1756], ["C", 0.0, 0.0, 0.1756], ["C", 0.1667, 0.3333, 0.1756], ["C", 0.3333, 0.6667, 0.1756], ["C", 0.3333, 0.1667, 0.1756], ["C", 0.5, 0.5, 0.1756], ["C", 0.6667, 0.8333, 0.1756], ["C", 0.5, 1.0, 0.1756], ["C", 0.6667, 0.3333, 0.1756], ["C", 0.8333, 0.6667, 0.1756], ["C", 0.8333, 0.1667, 0.1756], ["Si", 1.0, 0.5, 0.2162], ["Si", 0.1667, 0.8333, 0.2162], ["Si", 0.0, 0.0, 0.2162], ["Si", 0.1667, 0.3333, 0.2162], ["Si", 0.3333, 0.6667, 0.2162], ["Si", 0.3333, 0.1667, 0.2162], ["Si", 0.5, 0.5, 0.2162], ["Si", 0.6667, 0.8333, 0.2162], ["Si", 0.5, 1.0, 0.2162], ["Si", 0.6667, 0.3333, 0.2162], ["Si", 0.8333, 0.6667, 0.2162], ["Si", 0.8333, 0.1667, 0.2162], ["C", 0.1667, 0.6667, 0.2297], ["C", 0.3333, 0.0, 0.2297], ["C", 0.1667, 0.1667, 0.2297], ["C", 0.3333, 0.5, 0.2297], ["C", 0.5, 0.8333, 0.2297], ["C", 0.5, 0.3333, 0.2297], ["C", 0.6667, 0.6667, 0.2297], ["C", 0.8333, 0.0, 0.2297], ["C", 0.6667, 0.1667, 0.2297], ["C", 0.8333, 0.5, 0.2297], ["C", 0.0, 0.8333, 0.2297], ["C", 0.0, 0.3333, 0.2297], ["H", 0.1667, 0.6667, 0.2527], ["H", 0.3333, 0.0, 0.2527], ["H", 0.1667, 0.1667, 0.2527], ["H", 0.3333, 0.5, 0.2527], ["H", 0.5, 0.8333, 0.2527], ["H", 0.5, 0.3333, 0.2527], ["H", 0.6667, 0.6667, 0.2527], ["H", 0.8333, 0.0, 0.2527], ["H", 0.6667, 0.1667, 0.2527], ["H", 0.8333, 0.5, 0.2527], ["H", 0.0, 0.8333, 0.2527], ["H", 0.0, 0.3333, 0.2527], ["O", 0.4261, 0.0878, 0.7746], ["Si", 0.3843, 0.196, 0.6953], ["O", 0.3724, 0.6389, 0.866], ["O", 0.7939, 0.7734, 0.9152], ["Al", 0.1581, 0.0018, 0.6375], ["Al", 0.2489, 0.2759, 0.8837], ["Si", 0.8978, 0.3667, 0.7525], ["O", 0.1348, 0.354, 0.8794], ["Al", 0.9505, 0.2244, 0.8805], ["O", 0.7332, 0.2947, 0.7699], ["N", 0.1822, 0.3631, 0.6288], ["Al", 0.7633, 0.0643, 0.6563], ["O", 0.0912, 0.9646, 0.9154], ["Si", 0.7495, 0.364, 0.8058], ["O", 0.8187, 0.6681, 0.6219], ["O", 0.7018, 0.2251, 0.9193], ["Si", 0.8203, 0.8305, 0.6404], ["Al", 0.5017, 0.1635, 0.6399], ["Al", 0.6746, 0.7445, 0.7443], ["Si", 0.9322, 0.4584, 0.8465], ["O", 0.0122, 0.8988, 0.7126], ["N", 0.6521, 0.7995, 0.9636], ["O", 0.6647, 0.3193, 0.9669], ["N", 0.312, 0.1698, 0.9633], ["N", 0.5908, 0.9083, 0.6718], ["O", 0.5684, 0.799, 0.7238], ["O", 0.6493, 0.6242, 0.7142], ["O", 0.3588, 0.6624, 0.965], ["Si", 0.1404, 0.9682, 0.7389], ["Al", 0.8332, 0.3642, 0.6842], ["O", 0.1725, 0.3558, 0.8122], ["O", 0.657, 0.6026, 0.8725], ["O", 0.3475, 0.6962, 0.6215], ["O", 0.5092, 0.352, 0.7626], ["N", 0.427, 0.3531, 0.6772], ["N", 0.8401, 0.5383, 0.9058], ["O", 0.5872, 0.6306, 0.7717], ["Al", 0.5559, 0.2194, 0.7504], ["N", 0.7897, 0.4911, 0.8373], ["O", 0.7417, 0.4673, 0.6752], ["N", 0.1824, 0.8475, 0.7532], ["O", 0.2821, 0.0982, 0.7213], ["Si", 0.0224, 0.9781, 0.8854], ["O", 0.5159, 0.4602, 0.816], ["Al", 0.4848, 0.7753, 0.6453], ["O", 0.5138, 0.8934, 0.7774], ["Si", 0.0046, 0.2808, 0.8009], ["Al", 0.3545, 0.8918, 0.7777], ["Al", 0.5588, 0.042, 0.6918], ["N", 0.977, 0.9551, 0.6236], ["O", 0.9864, 0.9762, 0.9656], ["N", 0.0994, 0.6025, 0.8507], ["O", 0.336, 0.1515, 0.6234], ["O", 0.8434, 0.3528, 0.7203], ["Si", 0.0117, 0.0208, 0.6911], ["O", 0.8147, 0.7959, 0.8124], ["O", 0.3306, 0.9387, 0.8176], ["O", 0.0296, 0.7239, 0.8032], ["Si", 0.7438, 0.3532, 0.8948], ["Si", 0.6729, 0.1838, 0.9526], ["O", 0.7488, 0.5186, 0.788], ["O", 0.9227, 0.112, 0.8115], ["O", 0.3975, 0.3957, 0.8614], ["O", 0.0009, 0.4824, 0.622], ["Al", 0.196, 0.56, 0.8786], ["O", 0.4352, 0.6189, 0.6676], ["O", 0.9416, 0.8092, 0.8716], ["Al", 0.322, 0.3464, 0.824], ["Si", 0.8137, 0.6752, 0.892], ["Al", 0.9991, 0.5699, 0.9292], ["Al", 0.8523, 0.661, 0.8158], ["O", 0.1644, 0.8502, 0.9646], ["O", 0.3135, 0.1824, 0.8169], ["O", 0.1855, 0.3359, 0.9654], ["O", 0.1457, 0.5908, 0.9117], ["O", 0.0825, 0.0478, 0.7605], ["N", 0.9093, 0.3646, 0.8139], ["Si", 0.3188, 0.3227, 0.951], ["Al", 0.9692, 0.1135, 0.7467], ["O", 0.838, 0.6757, 0.9665], ["O", 0.9864, 0.542, 0.7582], ["O", 0.9183, 0.0531, 0.888], ["O", 0.1739, 0.8581, 0.6232], ["O", 0.5289, 0.0347, 0.9642], ["Si", 0.017, 0.3512, 0.6381], ["Al", 0.4854, 0.5903, 0.8812], ["O", 0.6767, 0.837, 0.6227], ["O", 0.4691, 0.4868, 0.9646], ["O", 0.5952, 0.3179, 0.8793], ["O", 0.2332, 0.7009, 0.7895], ["Al", 0.6805, 0.5214, 0.6436], ["N", 0.8706, 0.184, 0.6263], ["Si", 0.5814, 0.4888, 0.783], ["O", 0.9924, 0.3784, 0.6708], ["Al", 0.8228, 0.8151, 0.9503], ["O", 0.7062, 0.1847, 0.6723], ["O", 0.711, 0.6983, 0.6627], ["O", 0.4277, 0.0889, 0.6748], ["Al", 0.5903, 0.7312, 0.6905], ["O", 0.8105, 0.1713, 0.9652], ["O", 0.5137, 0.0231, 0.6226], ["Al", 0.1581, 0.9964, 0.9491], ["Si", 0.0932, 0.6943, 0.7726], ["O", 0.5449, 0.2792, 0.7141], ["O", 0.9871, 0.5056, 0.9635], ["O", 0.5845, 0.2352, 0.8175], ["Al", 0.8475, 0.9465, 0.7952], ["O", 0.1629, 0.1044, 0.8686], ["N", 0.9826, 0.2773, 0.7637], ["O", 0.5098, 0.4964, 0.6241], ["O", 0.5783, 0.0679, 0.729], ["Al", 0.1898, 0.7441, 0.8248], ["Al", 0.6025, 0.4547, 0.7001], ["Al", 0.358, 0.4406, 0.6515], ["O", 0.8644, 0.9608, 0.6693], ["Al", 0.5965, 0.4313, 0.8523], ["O", 0.4877, 0.6277, 0.9172], ["Al", 0.6192, 0.9474, 0.7484], ["Si", 0.4127, 0.1167, 0.8092], ["N", 0.8656, 0.3303, 0.8739], ["Si", 0.4968, 0.6625, 0.9499], ["O", 0.1565, 0.0715, 0.6712], ["O", 0.6425, 0.3371, 0.6244], ["O", 0.3202, 0.3255, 0.9174], ["O", 0.0033, 0.1418, 0.7095], ["N", 0.7913, 0.9428, 0.7571]]}, "definitions": "The barrier for holes is the channel's valence edge less the insulator's, and that for electrons is the insulator's conduction edge less the channel's. By our own rule, the glass's valence edge passes over one filled level for every 20 anions, which in oxides usually puts it 0.2 to 0.7 eV under the highest, and with nitrogen can put it further. Its conduction edge passes over up to as many empty levels that are spread over fewer than ten atoms.", "run_times": ["r²SCAN and HSE06 on the channel's crystal (8 atoms): 8 s on 16 vCPUs (Intel Xeon).", "melt, quench and vibrations of the glass with PET-MAD, 6 runs (122 atoms): 1,473 to 1,569 s each on 4 vCPUs (Intel Xeon).", "r²SCAN relaxation of the glass in the DFT code, 6 runs (122 atoms): 117 to 403 s each on 16 vCPUs (AMD EPYC, Intel Xeon).", "levels of the glass in the DFT code, once with HSE06 and twice with dielectric-dependent PBE0, 6 runs (122 atoms): 204 to 504 s each on 16 vCPUs (Intel Xeon).", "melt and quench of the insulator on the channel with PET-MAD, 10 runs (294 atoms): 1,216 to 2,300 s each on 16 vCPUs (AMD EPYC, Intel Xeon).", "r²SCAN relaxation of the stack in the DFT code, 10 runs (390 atoms): 156 to 381 s each on 16 vCPUs (AMD EPYC, Intel Xeon)."]}